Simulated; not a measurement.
{"material": "amorphous TiO₂ on InAlAs₂", "family": "amorphous insulators on silicon, germanium and other cubic channels", "design": {"channel": "InAlAs2", "host": "Ti", "guest": null, "share": 0.1, "nitrogen": 0}, "what": "one periodic stack of amorphous TiO₂ and InAlAs₂(001), with two interfaces", "formula": "Al24In24Ti48As40O108", "method": "A stack is periodic, with two abrupt interfaces on InAlAs₂(001), and has no native oxide, interlayer, hydrogen or fixed charge. Both of the channel's faces end in Al and In. The insulator has just enough extra anions to take the electrons of the faces' cut bonds. The channel is an unstrained, ordered cell of eight atoms, and not a random alloy. The insulator was melted and quenched between the faces by the learned potential PET-MAD, with every mass set to 25 u, under restraints that keep the channel whole, its back bonds free of anions, the anions apart and the film unpolarised. Then r²SCAN relaxed it for up to about eight steps at one k-point, with the channel's inner planes held, and lined up the two sides by the potentials at their atoms. The insulator's edges are medians over 6 cells of the glass alone, which PET-MAD quenched and r²SCAN relaxed. They are from PBE0 with 1/ε∞ of exact exchange, in one snapshot of PET-MAD's zero-point and 300 K vibrations. The channel's edges are HSE06's at r²SCAN's lattice, with the valence edge raised as spin–orbit coupling raises r²SCAN's. The code is our DFT code, but for the channel's lattice and spin–orbit shift and the glass's ε∞, which are VASP's.", "check_against_measurements": {"summary": "This method failed its check, against internal photoemission from one group on 12 channels and photoemission from seven groups on silicon. Between channels, a change in the insulator's conduction edge over the channel's valence edge was 0.68 eV off (root mean square), where 0.5 was allowed and predicting no change gives 0.70. A change of insulator was 0.69 eV off for electrons, against 0.64, and 0.87 for holes, against 0.92. Without silica, both were about twice as far off as predicting no change. Against internal photoemission, the conduction edges of insulators other than silica lay 0.5 eV too low on silicon, on average, and 0.5 eV too high on germanium. Barriers for holes were 0.7 eV too high on average, and Al₂O₃'s and HfO₂'s on silicon 0.9 to 2.3 eV too high. Nine of the alloy channels weren't compared, SiGe among them. The channel's gap, which the barrier for electrons subtracts, is unchecked, as are the density, the permittivity and the bonds.", "properties": {}}, "caveats": ["The potential feels no long-range field, and it sets where the ions near the interface end up, and so the interface's dipole. Melting eight pairs again in r²SCAN moved their mean barriers by up to 0.7 eV, and the standard errors leave that out.", "A stack has a gap if r²SCAN gives it over 0.3 eV at its one k-point. The others are averaged in, and the mean is unsound if they are the majority.", "By our own rule, a cell is partly crystallised if its cations' strongest Bragg peak is over half a perfect crystal's. Glassy ones have 0.15 to 0.4 of it, and some lie between.", "The hybrid's gaps of these glasses can miss those of real films by about 2 eV either way. Silica's is 9.9 eV against a measured 8.9 (Afanas'ev and Stesmans, 2000)."], "this_stack": {"electron_barrier_ev": 0.196, "hole_barrier_ev": 3.104, "r2scan_gap_at_one_k_point_ev": 1.042}, "mean_of_all_stacks": {"electron_barrier_ev": 0.323, "hole_barrier_ev": 2.976, "percent_with_a_gap": 100.0}, "partly_crystallised": false, "strongest_bragg_peak_of_the_cations": 0.208, "mean_atom_of_the_channel_faces": {"bonds_to_insulator_anions": 2.188, "bonds_to_insulator_cations": 0.25, "bonds_along_the_face": 0.0, "share_with_under_four_bonds": 0.125}, "largest_force_left_ev_angstrom": 0.1, "quench_ps": 14.1, "structure_from_learned_potential": {"lattice_angstrom": [[11.771, 0.0, 0.0], [0.0, 11.771, 0.0], [0.0, 0.0, 31.319]], "sites_fractional": [["Al", 0.9787, 0.9826, 0.4883], ["In", 0.2112, 0.2144, 0.4775], ["Al", 0.9778, 0.4938, 0.4704], ["In", 0.3001, 0.7704, 0.4692], ["Al", 0.5022, 0.0115, 0.4778], ["In", 0.7521, 0.2346, 0.4711], ["Al", 0.5295, 0.527, 0.4713], ["In", 0.7395, 0.7636, 0.4573], ["As", 0.1058, 0.3681, 0.4276], ["As", 0.3793, 0.1273, 0.428], ["As", 0.1165, 0.8702, 0.432], ["As", 0.393, 0.617, 0.4203], ["As", 0.6179, 0.3734, 0.4275], ["As", 0.8969, 0.1214, 0.4232], ["As", 0.6006, 0.8869, 0.4138], ["As", 0.8833, 0.6258, 0.4215], ["Al", 0.9977, 0.2482, 0.3761], ["In", 0.2458, 0.9962, 0.3795], ["Al", 0.0074, 0.7522, 0.3782], ["In", 0.2441, 0.4935, 0.3782], ["Al", 0.4965, 0.2508, 0.3788], ["In", 0.7552, 0.0055, 0.376], ["Al", 0.4994, 0.7487, 0.3733], ["In", 0.7477, 0.496, 0.3762], ["As", 0.1142, 0.125, 0.3289], ["As", 0.3858, 0.375, 0.3289], ["As", 0.1142, 0.625, 0.3289], ["As", 0.3858, 0.875, 0.3289], ["As", 0.6142, 0.125, 0.3289], ["As", 0.8858, 0.375, 0.3289], ["As", 0.6142, 0.625, 0.3289], ["As", 0.8858, 0.875, 0.3289], ["Al", 0.0, 0.0, 0.2819], ["In", 0.25, 0.25, 0.2819], ["Al", 0.0, 0.5, 0.2819], ["In", 0.25, 0.75, 0.2819], ["Al", 0.5, 0.0, 0.2819], ["In", 0.75, 0.25, 0.2819], ["Al", 0.5, 0.5, 0.2819], ["In", 0.75, 0.75, 0.2819], ["As", 0.1142, 0.375, 0.2349], ["As", 0.3858, 0.125, 0.2349], ["As", 0.1142, 0.875, 0.2349], ["As", 0.3858, 0.625, 0.2349], ["As", 0.6142, 0.375, 0.2349], ["As", 0.8858, 0.125, 0.2349], ["As", 0.6142, 0.875, 0.2349], ["As", 0.8858, 0.625, 0.2349], ["Al", 0.0, 0.25, 0.1879], ["In", 0.25, 0.0, 0.1879], ["Al", 0.0, 0.75, 0.1879], ["In", 0.25, 0.5, 0.1879], ["Al", 0.5, 0.25, 0.1879], ["In", 0.75, 0.0, 0.1879], ["Al", 0.5, 0.75, 0.1879], ["In", 0.75, 0.5, 0.1879], ["As", 0.1142, 0.125, 0.1409], ["As", 0.3858, 0.375, 0.1409], ["As", 0.1142, 0.625, 0.1409], ["As", 0.3858, 0.875, 0.1409], ["As", 0.6142, 0.125, 0.1409], ["As", 0.8858, 0.375, 0.1409], ["As", 0.6142, 0.625, 0.1409], ["As", 0.8858, 0.875, 0.1409], ["Al", 0.998, 1.0, 0.0954], ["In", 0.2502, 0.2485, 0.0939], ["Al", 0.0027, 0.5035, 0.0907], ["In", 0.2539, 0.7435, 0.0934], ["Al", 0.4969, 0.003, 0.0935], ["In", 0.7419, 0.2577, 0.0948], ["Al", 0.5051, 0.4946, 0.0945], ["In", 0.7473, 0.7528, 0.0914], ["As", 0.1176, 0.3704, 0.0439], ["As", 0.3983, 0.1408, 0.0477], ["As", 0.1142, 0.8749, 0.0495], ["As", 0.3898, 0.6108, 0.0482], ["As", 0.6163, 0.3812, 0.0433], ["As", 0.8677, 0.1171, 0.0528], ["As", 0.605, 0.8758, 0.0447], ["As", 0.8929, 0.6405, 0.042], ["Al", 0.9744, 0.2428, 0.0075], ["In", 0.2658, 0.9993, 0.0134], ["Al", 0.9848, 0.7967, 0.9944], ["In", 0.2761, 0.4758, 0.9958], ["Al", 0.5187, 0.2652, 0.9845], ["In", 0.71, 0.0333, 0.9998], ["Al", 0.506, 0.7322, 0.0002], ["In", 0.7682, 0.4961, 0.0001], ["O", 0.9858, 0.0464, 0.7866], ["O", 0.331, 0.5735, 0.694], ["O", 0.9711, 0.4772, 0.5795], ["O", 0.6581, 0.8507, 0.515], ["Ti", 0.3079, 0.4615, 0.8248], ["Ti", 0.9534, 0.3666, 0.9273], ["O", 0.5869, 0.1461, 0.6781], ["O", 0.3357, 0.3262, 0.6217], ["O", 0.3911, 0.3472, 0.9697], ["O", 0.0505, 0.8996, 0.7008], ["O", 0.7792, 0.0669, 0.938], ["O", 0.2216, 0.5816, 0.9401], ["Ti", 0.4457, 0.4071, 0.9154], ["O", 0.824, 0.1037, 0.6398], ["O", 0.6443, 0.9801, 0.7426], ["O", 0.6156, 0.7035, 0.5781], ["O", 0.9916, 0.1498, 0.6909], ["O", 0.1986, 0.0087, 0.7476], ["Ti", 0.6992, 0.0251, 0.6908], ["O", 0.4479, 0.0813, 0.5246], ["O", 0.5213, 0.1211, 0.8028], ["Ti", 0.8987, 0.7468, 0.7822], ["O", 0.8702, 0.2852, 0.6034], ["O", 0.249, 0.5631, 0.7777], ["Ti", 0.599, 0.2909, 0.7029], ["O", 0.5955, 0.6535, 0.4888], ["Ti", 0.1225, 0.0652, 0.557], ["O", 0.2366, 0.1372, 0.8941], ["O", 0.3329, 0.3641, 0.8778], ["O", 0.5716, 0.3113, 0.9316], ["Ti", 0.6296, 0.02, 0.8014], ["Ti", 0.9765, 0.0109, 0.6512], ["O", 0.8609, 0.6142, 0.8048], ["O", 0.9016, 0.0685, 0.8736], ["Ti", 0.7437, 0.9833, 0.5147], ["O", 0.084, 0.7347, 0.7733], ["Ti", 0.7617, 0.6445, 0.5939], ["O", 0.881, 0.0768, 0.5204], ["O", 0.3138, 0.7947, 0.8077], ["O", 0.3155, 0.5945, 0.853], ["O", 0.7164, 0.7409, 0.6454], ["O", 0.4159, 0.384, 0.7951], ["Ti", 0.9861, 0.7939, 0.5715], ["O", 0.0682, 0.569, 0.5041], ["Ti", 0.5321, 0.7656, 0.527], ["O", 0.3801, 0.6788, 0.5303], ["Ti", 0.7307, 0.2772, 0.8047], ["Ti", 0.3468, 0.6899, 0.9224], ["O", 0.8329, 0.9285, 0.6863], ["O", 0.0923, 0.6004, 0.6901], ["O", 0.1012, 0.6741, 0.8592], ["Ti", 0.596, 0.6185, 0.9149], ["Ti", 0.0058, 0.5104, 0.6445], ["O", 0.0987, 0.3217, 0.9166], ["Ti", 0.0831, 0.7547, 0.7164], ["O", 0.2775, 0.8, 0.8907], ["O", 0.7554, 0.7956, 0.7698], ["O", 0.2908, 0.1829, 0.7995], ["O", 0.8923, 0.2911, 0.7849], ["O", 0.4419, 0.8698, 0.4917], ["O", 0.6305, 0.3052, 0.7622], ["Ti", 0.8577, 0.2549, 0.6619], ["O", 0.4925, 0.8805, 0.5766], ["O", 0.9476, 0.8548, 0.6245], ["O", 0.8803, 0.4178, 0.5013], ["Ti", 0.4194, 0.1043, 0.6754], ["Ti", 0.0825, 0.623, 0.9136], ["O", 0.7255, 0.0261, 0.5709], ["O", 0.7465, 0.4219, 0.8362], ["O", 0.8348, 0.2974, 0.9018], ["O", 0.8539, 0.7204, 0.5569], ["O", 0.4496, 0.7474, 0.6459], ["O", 0.0013, 0.1505, 0.9642], ["Ti", 0.4033, 0.0129, 0.5709], ["O", 0.6156, 0.6751, 0.9687], ["O", 0.2403, 0.4602, 0.5488], ["O", 0.9048, 0.3619, 0.9842], ["O", 0.5755, 0.1331, 0.9875], ["O", 0.1016, 0.078, 0.4984], ["O", 0.5076, 0.4022, 0.6802], ["Ti", 0.1025, 0.5481, 0.5587], ["O", 0.1566, 0.9826, 0.8332], ["O", 0.9891, 0.0772, 0.5927], ["Ti", 0.2124, 0.9654, 0.6927], ["O", 0.2569, 0.1408, 0.6862], ["O", 0.0878, 0.2256, 0.7526], ["Ti", 0.3797, 0.7237, 0.6951], ["Ti", 0.999, 0.9699, 0.8435], ["O", 0.2264, 0.3765, 0.6995], ["Ti", 0.8548, 0.7816, 0.6679], ["Ti", 0.4268, 0.2332, 0.7803], ["Ti", 0.7242, 0.5766, 0.829], ["O", 0.7107, 0.6566, 0.8773], ["O", 0.4379, 0.2192, 0.7234], ["O", 0.7639, 0.2563, 0.5387], ["O", 0.666, 0.2359, 0.8588], ["Ti", 0.211, 0.6864, 0.8173], ["O", 0.2377, 0.7953, 0.7007], ["O", 0.0657, 0.451, 0.7564], ["O", 0.4721, 0.4623, 0.5167], ["O", 0.1005, 0.6924, 0.5796], ["O", 0.8929, 0.6275, 0.6371], ["O", 0.917, 0.9187, 0.9763], ["O", 0.9187, 0.7265, 0.7183], ["Ti", 0.9186, 0.1524, 0.7524], ["O", 0.647, 0.0705, 0.4827], ["O", 0.4879, 0.7277, 0.8908], ["O", 0.564, 0.4748, 0.8791], ["O", 0.5437, 0.8681, 0.8115], ["O", 0.1312, 0.0061, 0.6434], ["O", 0.034, 0.908, 0.5382], ["O", 0.962, 0.3864, 0.672], ["O", 0.7396, 0.4995, 0.5772], ["O", 0.9298, 0.8431, 0.8273], ["Ti", 0.1886, 0.2685, 0.8744], ["Ti", 0.6894, 0.3747, 0.8962], ["O", 0.4178, 0.1025, 0.6181], ["Ti", 0.1834, 0.5087, 0.7259], ["O", 0.2538, 0.9712, 0.951], ["O", 0.386, 0.7653, 0.9695], ["O", 0.7302, 0.3315, 0.6751], ["Ti", 0.5717, 0.8148, 0.6228], ["O", 0.7207, 0.4872, 0.936], ["O", 0.0582, 0.9557, 0.9023], ["O", 0.7631, 0.1211, 0.8002], ["Ti", 0.1611, 0.0957, 0.7921], ["Ti", 0.3794, 0.4502, 0.656], ["O", 0.4945, 0.7455, 0.7313], ["O", 0.3767, 0.9633, 0.688], ["O", 0.1482, 0.4775, 0.6193], ["O", 0.0353, 0.7244, 0.9509], ["O", 0.4423, 0.5514, 0.9374], ["O", 0.083, 0.2105, 0.8343], ["O", 0.8532, 0.8958, 0.4817], ["O", 0.6127, 0.9361, 0.6547], ["Ti", 0.8371, 0.3925, 0.5568], ["Ti", 0.9452, 0.029, 0.9364], ["O", 0.7944, 0.1539, 0.7178], ["O", 0.1624, 0.4016, 0.83], ["O", 0.4188, 0.5311, 0.6093], ["Ti", 0.1422, 0.2396, 0.6873], ["Ti", 0.049, 0.334, 0.7933], ["Ti", 0.234, 0.9782, 0.8965], ["Ti", 0.7509, 0.1076, 0.8813], ["Ti", 0.3814, 0.5349, 0.5524], ["Ti", 0.6021, 0.7688, 0.772], ["O", 0.3827, 0.9732, 0.8685], ["O", 0.1174, 0.2542, 0.6311], ["O", 0.6712, 0.9967, 0.8601], ["O", 0.1898, 0.2192, 0.5497], ["Ti", 0.2065, 0.3319, 0.5938], ["O", 0.9714, 0.5138, 0.9141], ["O", 0.2495, 0.9858, 0.5659], ["Ti", 0.4137, 0.8377, 0.8512], ["Ti", 0.8359, 0.1343, 0.5755], ["O", 0.6094, 0.6286, 0.7956]]}, "structure_after_r2scan": {"lattice_angstrom": [[11.771, 0.0, 0.0], [0.0, 11.771, 0.0], [0.0, 0.0, 31.319]], "sites_fractional": [["Al", 0.985, 0.985, 0.4865], ["In", 0.2172, 0.2169, 0.4743], ["Al", 0.9829, 0.4923, 0.4688], ["In", 0.3027, 0.7815, 0.4651], ["Al", 0.5116, 0.0086, 0.4764], ["In", 0.7544, 0.2388, 0.4702], ["Al", 0.534, 0.531, 0.4706], ["In", 0.7449, 0.7634, 0.4574], ["As", 0.1097, 0.3677, 0.4259], ["As", 0.3843, 0.1277, 0.428], ["As", 0.1178, 0.8727, 0.4302], ["As", 0.394, 0.6197, 0.421], ["As", 0.6183, 0.375, 0.427], ["As", 0.8988, 0.1245, 0.4234], ["As", 0.605, 0.886, 0.4141], ["As", 0.8864, 0.626, 0.4214], ["Al", 0.9986, 0.249, 0.3755], ["In", 0.2489, 0.9996, 0.3787], ["Al", 0.0076, 0.7526, 0.3772], ["In", 0.2467, 0.496, 0.3779], ["Al", 0.4983, 0.2517, 0.3781], ["In", 0.7571, 0.008, 0.3761], ["Al", 0.501, 0.7498, 0.3733], ["In", 0.749, 0.4973, 0.3761], ["As", 0.1142, 0.125, 0.3289], ["As", 0.3858, 0.375, 0.3289], ["As", 0.1142, 0.625, 0.3289], ["As", 0.3858, 0.875, 0.3289], ["As", 0.6142, 0.125, 0.3289], ["As", 0.8858, 0.375, 0.3289], ["As", 0.6142, 0.625, 0.3289], ["As", 0.8858, 0.875, 0.3289], ["Al", 0.0, 0.0, 0.2819], ["In", 0.25, 0.25, 0.2819], ["Al", 0.0, 0.5, 0.2819], ["In", 0.25, 0.75, 0.2819], ["Al", 0.5, 0.0, 0.2819], ["In", 0.75, 0.25, 0.2819], ["Al", 0.5, 0.5, 0.2819], ["In", 0.75, 0.75, 0.2819], ["As", 0.1142, 0.375, 0.2349], ["As", 0.3858, 0.125, 0.2349], ["As", 0.1142, 0.875, 0.2349], ["As", 0.3858, 0.625, 0.2349], ["As", 0.6142, 0.375, 0.2349], ["As", 0.8858, 0.125, 0.2349], ["As", 0.6142, 0.875, 0.2349], ["As", 0.8858, 0.625, 0.2349], ["Al", 0.0, 0.25, 0.1879], ["In", 0.25, 0.0, 0.1879], ["Al", 0.0, 0.75, 0.1879], ["In", 0.25, 0.5, 0.1879], ["Al", 0.5, 0.25, 0.1879], ["In", 0.75, 0.0, 0.1879], ["Al", 0.5, 0.75, 0.1879], ["In", 0.75, 0.5, 0.1879], ["As", 0.1142, 0.125, 0.1409], ["As", 0.3858, 0.375, 0.1409], ["As", 0.1142, 0.625, 0.1409], ["As", 0.3858, 0.875, 0.1409], ["As", 0.6142, 0.125, 0.1409], ["As", 0.8858, 0.375, 0.1409], ["As", 0.6142, 0.625, 0.1409], ["As", 0.8858, 0.875, 0.1409], ["Al", 0.9975, 0.0002, 0.0952], ["In", 0.2506, 0.2495, 0.0946], ["Al", 0.0009, 0.5017, 0.091], ["In", 0.2517, 0.747, 0.0939], ["Al", 0.4971, 0.0018, 0.0925], ["In", 0.7435, 0.2576, 0.0943], ["Al", 0.5028, 0.4954, 0.0947], ["In", 0.7479, 0.7532, 0.0921], ["As", 0.1166, 0.3692, 0.044], ["As", 0.3957, 0.1421, 0.0469], ["As", 0.1113, 0.8743, 0.0479], ["As", 0.3871, 0.614, 0.0486], ["As", 0.6121, 0.3801, 0.0432], ["As", 0.8721, 0.1197, 0.0519], ["As", 0.6076, 0.874, 0.043], ["As", 0.8904, 0.6384, 0.0414], ["Al", 0.9872, 0.2343, 0.0045], ["In", 0.2554, 0.0072, 0.0122], ["Al", 0.9795, 0.7918, 0.9946], ["In", 0.2688, 0.481, 0.998], ["Al", 0.5131, 0.2597, 0.9869], ["In", 0.7148, 0.0363, 0.0007], ["Al", 0.508, 0.7263, 0.0003], ["In", 0.7422, 0.5178, 0.9993], ["O", 0.9872, 0.0357, 0.7887], ["O", 0.3449, 0.5714, 0.694], ["O", 0.9837, 0.4745, 0.578], ["O", 0.6611, 0.8559, 0.5142], ["Ti", 0.3092, 0.4597, 0.8262], ["Ti", 0.9266, 0.3775, 0.9255], ["O", 0.6, 0.144, 0.6809], ["O", 0.3535, 0.3297, 0.6193], ["O", 0.386, 0.3506, 0.9717], ["O", 0.0592, 0.8911, 0.6955], ["O", 0.7906, 0.0737, 0.9386], ["O", 0.2168, 0.5884, 0.9401], ["Ti", 0.4368, 0.4082, 0.9189], ["O", 0.8311, 0.1028, 0.6386], ["O", 0.6643, 0.9819, 0.7452], ["O", 0.6258, 0.706, 0.5778], ["O", 0.0119, 0.1484, 0.6788], ["O", 0.1923, 0.0077, 0.7444], ["Ti", 0.713, 0.0216, 0.6914], ["O", 0.4646, 0.0799, 0.5245], ["O", 0.5224, 0.1206, 0.8003], ["Ti", 0.913, 0.7414, 0.7816], ["O", 0.8829, 0.2836, 0.6022], ["O", 0.2564, 0.5604, 0.7778], ["Ti", 0.6117, 0.2925, 0.7027], ["O", 0.6018, 0.6568, 0.4884], ["Ti", 0.1335, 0.0701, 0.5545], ["O", 0.231, 0.1439, 0.8927], ["O", 0.324, 0.3679, 0.8806], ["O", 0.565, 0.3142, 0.9341], ["Ti", 0.6308, 0.0197, 0.803], ["Ti", 0.9922, 0.0093, 0.6482], ["O", 0.8789, 0.609, 0.806], ["O", 0.9103, 0.061, 0.874], ["Ti", 0.7499, 0.9854, 0.5132], ["O", 0.0935, 0.7345, 0.7723], ["Ti", 0.7726, 0.6448, 0.5926], ["O", 0.8893, 0.0774, 0.52], ["O", 0.321, 0.7952, 0.8059], ["O", 0.3187, 0.5956, 0.8532], ["O", 0.7295, 0.7408, 0.644], ["O", 0.419, 0.3808, 0.7979], ["Ti", 0.9944, 0.7937, 0.568], ["O", 0.0743, 0.5668, 0.5022], ["Ti", 0.537, 0.766, 0.5273], ["O", 0.3953, 0.6775, 0.5332], ["Ti", 0.7281, 0.2913, 0.808], ["Ti", 0.3404, 0.6922, 0.9226], ["O", 0.8435, 0.9247, 0.6839], ["O", 0.1067, 0.6001, 0.6883], ["O", 0.107, 0.6789, 0.8576], ["Ti", 0.5849, 0.6243, 0.9116], ["Ti", 0.0201, 0.5084, 0.6423], ["O", 0.0708, 0.3188, 0.9137], ["Ti", 0.0947, 0.7517, 0.7148], ["O", 0.2819, 0.8068, 0.889], ["O", 0.7661, 0.7878, 0.7705], ["O", 0.2894, 0.1815, 0.7918], ["O", 0.8896, 0.3052, 0.7895], ["O", 0.4441, 0.8705, 0.4922], ["O", 0.6384, 0.3102, 0.762], ["Ti", 0.8756, 0.2478, 0.6603], ["O", 0.5007, 0.8808, 0.5777], ["O", 0.955, 0.8533, 0.6205], ["O", 0.8868, 0.4158, 0.5002], ["Ti", 0.4293, 0.1075, 0.6752], ["Ti", 0.0786, 0.6276, 0.9121], ["O", 0.7313, 0.0294, 0.5696], ["O", 0.7408, 0.4314, 0.8386], ["O", 0.8289, 0.281, 0.8958], ["O", 0.862, 0.7176, 0.554], ["O", 0.4594, 0.7475, 0.6467], ["O", 0.0267, 0.1261, 0.9682], ["Ti", 0.4148, 0.0146, 0.5703], ["O", 0.6156, 0.6531, 0.9697], ["O", 0.2533, 0.4643, 0.5467], ["O", 0.9118, 0.3464, 0.9811], ["O", 0.5825, 0.1333, 0.984], ["O", 0.1079, 0.0817, 0.4963], ["O", 0.5266, 0.4049, 0.6782], ["Ti", 0.1132, 0.5485, 0.5563], ["O", 0.1626, 0.9851, 0.832], ["O", 0.0012, 0.0766, 0.591], ["Ti", 0.2236, 0.9633, 0.6907], ["O", 0.2654, 0.1408, 0.6847], ["O", 0.074, 0.2216, 0.7514], ["Ti", 0.3927, 0.7209, 0.6962], ["Ti", 0.0084, 0.9612, 0.845], ["O", 0.2364, 0.3757, 0.6983], ["Ti", 0.8692, 0.7791, 0.6659], ["Ti", 0.4277, 0.2335, 0.7785], ["Ti", 0.74, 0.5854, 0.831], ["O", 0.7158, 0.6541, 0.8812], ["O", 0.4458, 0.2273, 0.7216], ["O", 0.7709, 0.2566, 0.5383], ["O", 0.656, 0.2397, 0.8577], ["Ti", 0.217, 0.686, 0.8166], ["O", 0.2516, 0.7941, 0.7015], ["O", 0.0735, 0.45, 0.7536], ["O", 0.4852, 0.4629, 0.5167], ["O", 0.1089, 0.6926, 0.577], ["O", 0.9052, 0.6254, 0.6351], ["O", 0.9098, 0.9115, 0.9749], ["O", 0.9296, 0.7225, 0.7176], ["Ti", 0.9016, 0.1503, 0.766], ["O", 0.6554, 0.0733, 0.4806], ["O", 0.4892, 0.7312, 0.8892], ["O", 0.5627, 0.4784, 0.8837], ["O", 0.5519, 0.8705, 0.8116], ["O", 0.1486, 0.9976, 0.6401], ["O", 0.0425, 0.9085, 0.5352], ["O", 0.9821, 0.3819, 0.6694], ["O", 0.7502, 0.4993, 0.5764], ["O", 0.9385, 0.8349, 0.8276], ["Ti", 0.1743, 0.2747, 0.8753], ["Ti", 0.6807, 0.3689, 0.8974], ["O", 0.4309, 0.1039, 0.618], ["Ti", 0.1951, 0.5065, 0.7247], ["O", 0.273, 0.9786, 0.9493], ["O", 0.3925, 0.7656, 0.9678], ["O", 0.7484, 0.3223, 0.6779], ["Ti", 0.5819, 0.8141, 0.623], ["O", 0.7556, 0.4589, 0.9354], ["O", 0.0691, 0.9496, 0.903], ["O", 0.7713, 0.1324, 0.802], ["Ti", 0.1577, 0.0952, 0.7893], ["Ti", 0.396, 0.4508, 0.6549], ["O", 0.5106, 0.7427, 0.7318], ["O", 0.3878, 0.9669, 0.6887], ["O", 0.1616, 0.4783, 0.6172], ["O", 0.0306, 0.7279, 0.9493], ["O", 0.4335, 0.5563, 0.9366], ["O", 0.0839, 0.2112, 0.8314], ["O", 0.8585, 0.8982, 0.4804], ["O", 0.6243, 0.9333, 0.6562], ["Ti", 0.8469, 0.3918, 0.556], ["Ti", 0.9535, 0.0209, 0.9375], ["O", 0.8218, 0.1423, 0.7186], ["O", 0.1622, 0.4024, 0.829], ["O", 0.4365, 0.5355, 0.6104], ["Ti", 0.1487, 0.239, 0.6838], ["Ti", 0.0487, 0.3364, 0.7912], ["Ti", 0.2406, 0.9852, 0.8958], ["Ti", 0.7655, 0.1173, 0.8833], ["Ti", 0.3964, 0.5344, 0.5532], ["Ti", 0.6133, 0.7657, 0.7739], ["O", 0.3858, 0.9811, 0.865], ["O", 0.1387, 0.2559, 0.6272], ["O", 0.6788, 0.009, 0.8596], ["O", 0.2013, 0.2232, 0.5466], ["Ti", 0.2247, 0.3353, 0.5905], ["O", 0.9697, 0.5217, 0.9093], ["O", 0.2614, 0.9912, 0.5622], ["Ti", 0.4141, 0.8434, 0.8498], ["Ti", 0.8433, 0.134, 0.574], ["O", 0.6168, 0.6292, 0.8001]]}, "definitions": "The barrier for holes is the channel's valence edge less the insulator's, and that for electrons is the insulator's conduction edge less the channel's. By our own rule, the glass's valence edge passes over one filled level for every 20 anions, which in oxides usually puts it 0.2 to 0.7 eV under the highest, and with nitrogen can put it further. Its conduction edge passes over up to as many empty levels that are spread over fewer than ten atoms.", "run_times": ["r²SCAN and HSE06 on the channel's crystal in our DFT code (8 atoms): 322 s on 16 vCPUs (Intel Xeon).", "melt, quench and vibrations of the glass with PET-MAD, 6 runs (105 atoms): 1,273 to 3,228 s each on 4 vCPUs (AMD EPYC, Intel Xeon).", "r²SCAN relaxation of the glass in our DFT code, 6 runs (105 atoms): 143 to 1,404 s each on 16 vCPUs (AMD EPYC, Intel Xeon).", "levels of the glass in our DFT code, once with HSE06 and twice with dielectric-dependent PBE0, 6 runs (105 atoms): 282 to 732 s each on 16 vCPUs (AMD EPYC).", "melt and quench of the insulator on the channel with PET-MAD, 10 runs (244 atoms): 1,185 to 1,393 s each on 16 vCPUs (AMD EPYC).", "r²SCAN relaxation of the stack in our DFT code, 10 runs (244 atoms): 188 to 841 s each on 16 vCPUs (AMD EPYC, Intel Xeon)."]}